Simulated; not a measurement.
{"formula": "TlI", "space_group": "Pm-3m", "property": "the optical frequencies, with the atoms that move in each", "method": {"name": "lattice dynamics at Γ, starting from the crystal as relaxed in rev-vdW-DF2", "program": "VASP 6.6.1", "run_in": "rev-vdW-DF2", "as_run": ["VASP calculated the vibrations at Γ from displacements in rev-vdW-DF2, for the relaxed crystal."], "in_general": "The harmonic frequencies at the zone centre of the primitive cell are calculated in the ground state's own method and magnetic order, for a metal or an insulator. They leave out the longitudinal shift, anharmonicity and the rest of the zone, so they can't show that a crystal is stable. Against 15 or more crystals' measurements, r²SCAN's and HSE06's highest frequency was typically 2 or 3% off, more if soft. Our DFT code gives the force constants, or VASP the forces on displaced atoms, from which our own scripts take them. The scripts impose the crystal's symmetry and the acoustic sum rule, and find the modes."}, "notes": ["VASP calculated the vibrations at Γ from displacements in rev-vdW-DF2, for the relaxed crystal."], "values": {"lowest_optical_vibration_at_Γ_in_cm⁻¹": 33, "highest_vibration_at_Γ_without_the_longitudinal_shift_in_cm⁻¹": 33}, "structure": {"cell": {"a": 4.205}, "sites": [["Tl", "1a", 0, 0, 0], ["I", "1b", 0.5, 0.5, 0.5]], "relaxed_in": "rev-vdW-DF2", "starting_structure": "a calculated one from the Materials Project"}, "notes_on_the_results": {"notes": ["Optical vibrations at Γ in cm⁻¹: 33 (×3). Its kinetic energy is 62% I and 38% Tl. In a polar crystal these are the transverse frequencies.", "Each element's frequency in cm⁻¹, if one of its atoms moved in every primitive cell, all in step, with the other atoms held, as a root mean square over sites and directions: Tl 21 and I 26. The root mean square of all the frequencies at Γ, with the three acoustic ones as zero, is 24 cm⁻¹."]}, "run_times": {"this_calculation": ["VASP, rev-vdW-DF2 forces in one displaced cell for Γ phonons, 2 runs (2 atoms, 256 k-points): 17 to 24 s each on 16 vCPUs."]}}